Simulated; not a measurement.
{"formula": "Cs2TlInCl4", "space_group": "P2/m", "property": "relaxed structure and formation energy", "method": {"name": "r²SCAN+rVV10", "program": "our DFT code"}, "notes": ["A learned potential took the relaxation's first steps, and DFT finished it. No distortion of lower symmetry was looked for, except any that an order of spins or orbitals brings, so the crystal may be unstable against one.", "The values with spin–orbit coupling rest on a further run, with no atom moved. All the others leave it out. In our tests on six compounds, our DFT code and VASP differed by 0.01 eV per atom on average in the coupling's effect on the formation energy.", "The hull is built from a list of measured and predicted phases of these elements, in the same method. Most of those were relaxed by a learned potential and then loosely by DFT, which in a few left the potential's cell as it was.", "Without spin–orbit coupling, which lowers free atoms of Tl, Pb, Bi and Po, the cohesive energy is too high.", "A label such as Cs1 counts that element's sites, in the structure's order.", "The formation energy is relative to bcc Cs, hcp Tl, fcc In and Cl₂ molecules.", "Our list of phases has no other structure of this formula, so none was compared.", "Without spin–orbit coupling, the gap in r²SCAN+rVV10 of a halide of Tl or Pb is typically about 10% too narrow.", "With spin–orbit coupling a gap in r²SCAN+rVV10 is usually too narrow, so it needn't be nearer the real one than the gap without."], "values": {"formation_energy_eV_per_atom": -1.663, "energy_above_hull_meV_per_atom": 91, "cohesive_energy_eV_per_atom": 3.14, "band_gap_eV": 2.96, "gap_is_direct": false, "least_direct_gap_eV": 3.14, "density_g_per_cm3": 4.15, "volume_Å3_per_atom": 36.38, "magnetic_order": "none", "formation_energy_with_spin_orbit_eV_per_atom": -1.638, "band_gap_with_spin_orbit_eV": 2.86, "least_direct_gap_with_spin_orbit_eV": 3.03, "dimensions_of_bonding": 3, "is_polar": false, "nearest_neighbours_Å": {"In–Cl": 3.21, "Tl–Cl": 3.22, "Cs–Cl": 3.42}, "neighbours": {"Cs1": "6 Cl at 3.42 Å [CsCl₆ octahedron]", "Cs2": "6 Cl at 3.42 Å [CsCl₆ octahedron]", "Tl": "6 Cl at 3.22 Å [TlCl₆ octahedron, angles 85 to 95°]", "In": "6 Cl at 3.21 Å [InCl₆ octahedron, angles 85 to 95°]", "Cl1": "1 In at 3.21 Å, 2 Tl at 3.22 Å and 3 Cs at 3.42 Å", "Cl2": "2 In at 3.21 Å, 1 Tl at 3.22 Å and 3 Cs at 3.42 Å"}, "lowest_mixture_of_other_formulas": [{"formula": "Cs3InCl6", "space_group": "Pbcm", "share_of_atoms": 0.417, "formation_energy_eV_per_atom": -2.076, "structure_is_by_analogy": true}, {"formula": "CsCl", "space_group": "Pm-3m", "share_of_atoms": 0.25, "formation_energy_eV_per_atom": -2.341, "structure_is_from": "the Materials Project"}, {"formula": "TlCl", "space_group": "Pm-3m", "share_of_atoms": 0.25, "formation_energy_eV_per_atom": -1.214, "structure_is_from": "the Materials Project"}, {"formula": "In", "share_of_atoms": 0.083}], "energy_above_that_mixture_meV_per_atom": 91}, "structure": {"cell": {"a": 8.021, "b": 4.721, "c": 8.172, "beta": 109.88}, "sites": [["Cs", "1a", 0, 0, 0], ["Cs", "1f", 0, 0.5, 0.5], ["Tl", "1e", 0.5, 0.5, 0], ["In", "1g", 0.5, 0, 0.5], ["Cl", "2m", 0.2735, 0, 0.7573], ["Cl", "2n", 0.2742, 0.5, 0.2586]], "relaxed_in": "r²SCAN+rVV10", "before_relaxation": {"source": "a calculated one from the Alexandria database", "space_group": "P2/m", "cell": {"a": 8.255, "b": 4.809, "c": 8.31, "beta": 109.76}, "sites": [["Cs", "1a", 0, 0, 0], ["Cs", "1f", 0, 0.5, 0.5], ["Tl", "1e", 0.5, 0.5, 0], ["In", "1g", 0.5, 0, 0.5], ["Cl", "2m", 0.2704, 0, 0.7562], ["Cl", "2n", 0.2721, 0.5, 0.2589]]}}, "notes_on_the_results": {"notes": ["Through its 6 Cl, Tl shares edges with 2 Tl and 4 In. Through its 6 Cl, In shares edges with 4 Tl and 2 In. That count leaves out Cs.", "No moments survive from a start with parallel spins.", "The band gap is indirect, from the zone-boundary point k = (0.5, 0.5, 0) to the zone-boundary point k = (0.5, 0, 0). The least direct gap lies at the zone-boundary point k = (0.5, 0, 0). Here k is in the reciprocal axes of the conventional cell."], "on_the_method": {"known_error": "On compounds with a large volume per atom in our tests, it missed measured formation enthalpies by 0.06 eV per atom and volumes by 1.7% on average. Its competing phases and elements may have used any of our builds. Put on one zero, their energies agreed within 0.13 meV per atom in nine of ten, but about one magnetic run in fifty ended in another state."}}, "run_times": {"relaxation_and_ground_state": ["The learned potential PET-MAD, first guess at the structure, which DFT may not use (8 atoms): 8 s on 4 vCPUs (AMD EPYC).", "Our DFT code, r²SCAN+rVV10 single point, 2 runs (8 atoms): 5 s (24 k-points) and 10 s (32 k-points, spin-polarised) on 4 vCPUs (Intel Xeon).", "Our DFT code, r²SCAN+rVV10 relaxation (8 atoms, 32 k-points, 6 steps): 11 s on 4 vCPUs (Intel Xeon).", "Our DFT code, r²SCAN+rVV10 relaxation (8 atoms, 140 k-points, 2 steps): 7 s on 16 vCPUs (Intel Xeon).", "Our DFT code, r²SCAN+rVV10 single point with band energies (8 atoms, 32 k-points, bands at 98 k-points): 9 s on 16 vCPUs (Intel Xeon).", "Our DFT code, r²SCAN+rVV10 single point with band energies (8 atoms, 32 k-points, bands at 49 k-points): 12 s on 4 vCPUs (Intel Xeon).", "Our DFT code, r²SCAN+rVV10+SOC single point with band energies, 2 runs (8 atoms, 24 k-points): 7 s (bands at 13 k-points) and 15 s (with a search for the band edges over many further k-points) on 16 vCPUs (Intel Xeon).", "Together these used 13 vCPU-minutes."]}}